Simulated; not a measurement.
{"series": "CH2C(CH)CH2* → CH2CCH* + CH2*, on the clean faces of conductors", "what_changes": "the face", "about": "These values are gathered from the members' own records, and the series may have further members that aren't given here. A pair of members is compared in the methods that have both. The methods disagree on it if two put it in opposite orders, each by more than any stated margin, and it's otherwise too close to tell if one is within that margin. Signs are counted likewise. A percentage is null where the mean size is within the margin. Agreement between methods doesn't show that they're right.", "quantities": [{"quantity": "the reaction's energy, in eV", "methods_and_checks": ["Plane-wave PAW DFT. rev-vdW-DF2 made the structures and vibrations, from starts that learned potentials proposed, and r²SCAN+rVV10, optB88-vdW and RPBE are single points on those structures. optB88-vdW is close kin to rev-vdW-DF2, so their agreement shows little, and RPBE has no dispersion, so it binds large fragments too weakly. A star marks what is adsorbed. Each fragment is alone in its cell on a clean face, where a film that grows is crowded and rough. Energies are electronic, with no zero-point energy unless they say so. Against 9 binding energies of H, O and small molecules on Ru, Rh and Ir, derived from measurements, the mean absolute error was 0.33 eV (29% of the mean size) in rev-vdW-DF2, 0.49 (43%) in r²SCAN+rVV10, 0.33 (29%) in optB88-vdW and 0.29 (25%) in RPBE. In rev-vdW-DF2, all of them were too strong. RPBE's error is mostly that of NH₃ and two alkanes, which it binds too weakly or not at all. In rev-vdW-DF2, 7 differences between them of over 0.2 eV (0.61 on average) were 25% off, and 100% had the right sign. So rev-vdW-DF2 missed our pass mark (0.2 eV and 25%, with differences under 50% off and 85% right in sign). Trends between faces are barely tested. No measured case had a halogen, a precursor or a large ligand, or was on Mo or a compound."], "members": [{"member": "HfN(100)", "rev-vdW-DF2": 0.79, "r²SCAN+rVV10": 0.79, "optB88-vdW": 0.73, "RPBE": 0.6}, {"member": "Ni₂Al₃(10-11)", "rev-vdW-DF2": -0.02, "r²SCAN+rVV10": -0.09, "optB88-vdW": -0.1, "RPBE": -0.1}], "agreement": {"margin": 0.05, "all methods but RPBE": {"on_each_member's_sign": {"agree": 1, "disagree": 0, "too_close_to_tell": 1}, "on_each_pair's_order": {"agree": 1, "disagree": 0}}, "all methods": {"on_each_member's_sign": {"agree": 1, "disagree": 0, "too_close_to_tell": 1}, "on_each_pair's_order": {"agree": 1, "disagree": 0}}, "r²SCAN+rVV10 against rev-vdW-DF2": {"on_each_member's_sign": {"agree": 1, "disagree": 0, "too_close_to_tell": 1}, "on_each_pair's_order": {"agree": 1, "disagree": 0}, "mean_difference": -0.035, "mean_absolute_difference_as_percent_of_the_mean_size": 8.6, "mean_absolute_difference_in_changes_between_members_as_percent_of_their_mean_size": 8.6}, "optB88-vdW against rev-vdW-DF2": {"on_each_member's_sign": {"agree": 1, "disagree": 0, "too_close_to_tell": 1}, "on_each_pair's_order": {"agree": 1, "disagree": 0}, "mean_difference": -0.07, "mean_absolute_difference_as_percent_of_the_mean_size": 17.3, "mean_absolute_difference_in_changes_between_members_as_percent_of_their_mean_size": 2.5}, "RPBE against rev-vdW-DF2": {"on_each_member's_sign": {"agree": 1, "disagree": 0, "too_close_to_tell": 1}, "on_each_pair's_order": {"agree": 1, "disagree": 0}, "mean_difference": -0.135, "mean_absolute_difference_as_percent_of_the_mean_size": 33.3, "mean_absolute_difference_in_changes_between_members_as_percent_of_their_mean_size": 13.6}}}, {"quantity": "the barrier, as the rise from the reactants to the highest of them, the top and the products, in eV", "methods_and_checks": ["Plane-wave PAW DFT. rev-vdW-DF2 made the structures and vibrations, from starts that learned potentials proposed, and r²SCAN+rVV10, optB88-vdW and RPBE are single points on those structures. optB88-vdW is close kin to rev-vdW-DF2, so their agreement shows little, and RPBE has no dispersion, so it binds large fragments too weakly. A star marks what is adsorbed. Each fragment is alone in its cell on a clean face, where a film that grows is crowded and rough. Energies are electronic, with no zero-point energy unless they say so. Against 15 barriers of small molecules on Ru, Rh, Ir and NiAl, derived from measurements (three are those of functionals that match molecular beams, one of them RPBE), the mean absolute error was 0.41 eV (46% of the mean size) in rev-vdW-DF2, 0.50 (55%) in r²SCAN+rVV10, 0.35 (39%) in optB88-vdW and 0.16 (18%) in RPBE. On average rev-vdW-DF2 put the 7 from the gas 0.56 eV (77%) too low, the 5 splittings on the surface 0.29 eV (31%) too low and the 3 recombinations 0.28 eV (22%) too high. In rev-vdW-DF2, 29 differences between them of over 0.2 eV (0.87 on average) were 58% off, and 86% had the right sign. So rev-vdW-DF2 missed our pass mark (0.2 eV and 25%, with differences under 50% off and 85% right in sign). RPBE met it. Trends between faces are barely tested. No measured case had a halogen, a precursor or a large ligand, or was on Mo or a silicide."], "members": [{"member": "HfN(100)", "rev-vdW-DF2": 1.67, "r²SCAN+rVV10": 1.72, "optB88-vdW": 1.65, "RPBE": 1.72}, {"member": "Ni₂Al₃(10-11)", "rev-vdW-DF2": 1.67, "r²SCAN+rVV10": 1.72, "optB88-vdW": 1.65, "RPBE": 1.72}], "agreement": {"margin": 0.05, "all methods but RPBE": {"on_each_member's_sign": {"agree": 2, "disagree": 0}, "on_each_pair's_order": {"agree": 0, "disagree": 0, "too_close_to_tell": 1}}, "all methods": {"on_each_member's_sign": {"agree": 2, "disagree": 0}, "on_each_pair's_order": {"agree": 0, "disagree": 0, "too_close_to_tell": 1}}, "r²SCAN+rVV10 against rev-vdW-DF2": {"on_each_member's_sign": {"agree": 2, "disagree": 0}, "on_each_pair's_order": {"agree": 0, "disagree": 0, "too_close_to_tell": 1}, "mean_difference": 0.05, "mean_absolute_difference_as_percent_of_the_mean_size": 3.0, "mean_absolute_difference_in_changes_between_members_as_percent_of_their_mean_size": null}, "optB88-vdW against rev-vdW-DF2": {"on_each_member's_sign": {"agree": 2, "disagree": 0}, "on_each_pair's_order": {"agree": 0, "disagree": 0, "too_close_to_tell": 1}, "mean_difference": -0.02, "mean_absolute_difference_as_percent_of_the_mean_size": 1.2, "mean_absolute_difference_in_changes_between_members_as_percent_of_their_mean_size": null}, "RPBE against rev-vdW-DF2": {"on_each_member's_sign": {"agree": 2, "disagree": 0}, "on_each_pair's_order": {"agree": 0, "disagree": 0, "too_close_to_tell": 1}, "mean_difference": 0.05, "mean_absolute_difference_as_percent_of_the_mean_size": 3.0, "mean_absolute_difference_in_changes_between_members_as_percent_of_their_mean_size": null}}}]}